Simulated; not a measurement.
{"formula": "KMo3Se3", "space_group": "P6_3/m", "property": "Bader charges", "method": {"name": "r²SCAN, with Bader's analysis of the density", "program": "our DFT code", "known_error": "In our tests on over 100 crystals, our DFT code's and VASP's mean charges of an element differed by 0.01 e in the median, and by about 0.3 e at most, in perchlorates, where our DFT code's match a calculation with all the electrons."}, "notes": ["A Bader charge is not an oxidation state: in a salt it's usually smaller, and in an alloy it also counts how the atoms share the space.", "Our own script averages the atoms' charges, and gives any maximum of the density on a bond between two like atoms of a non-metal or metalloid to those atoms.", "Electrons between the atoms, as in an electride, count as an atom's unless the density has a maximum there."], "caution": "The crystal's structure or ground state is in some doubt; see the notes after the results.", "structure": {"cell": {"a": 9.186, "c": 4.49}, "sites": [["K", "2c", "1/3", "2/3", 0.25], ["Mo", "6h", 0.0313, 0.1789, 0.25], ["Se", "6h", 0.3581, 0.2948, 0.25]], "relaxed_in": "r²SCAN", "starting_structure": "a calculated one from the Materials Project"}, "values": {"mean_charges_e": {"K": 0.84, "Mo": 0.65, "Se": -0.92}, "mean_basin_volumes_Å3": {"K": 21.7, "Mo": 14.7, "Se": 32.8}}, "ground_state": {"method": "r²SCAN", "program": "our DFT code", "energy_above_hull_meV_per_atom": 0, "magnetic_order": "none"}, "notes_on_the_results": {"notes": ["The remaining notes are on the crystal's structure and ground state.", "The ground state's bands, in r²SCAN, touch or overlap only slightly, and that functional can close a real gap."]}, "run_times": {"this_property": ["Our DFT code, r²SCAN single point with Bader charges (14 atoms, 396 k-points): 13 s on 16 vCPUs (AMD EPYC)."]}}